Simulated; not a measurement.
{"material": "amorphous SiO₂/largely crystalline HfO₂ with an oxide layer of 50% Ho and 50% W", "family": "dipole layers between amorphous silica and largely crystalline hafnia", "design": {"dopant": "W", "codopant": "Ho", "share": 50}, "added_cations_1e14_per_cm2": {"Ho": 3.63, "W": 3.63}, "method": "Learned potentials made this structure. NEP89 quenched the two films, and PET-MAD relaxed them, and then, with every mass set to 25 u, melted the middle of the stack at 5000 K, held it at 3200 K for 4.5 ps, cooled it to 1400 K in 9 ps and then to 100 K, and relaxed it. r²SCAN in our DFT code at 500 eV (PAW, Γ point, dipole correction) then relaxed it for up to 12 steps, towards 0.12 eV/Å. Atoms tagged 0 stayed where the potentials put them, and those tagged 2 moved as one body. The undoped stacks' and crystalline oxides' values were calculated beforehand in our DFT code, with the same PAW files. A threshold shift is the vacuum step of a blank, which is the same stack with a layer of HfO₂, less this stack's. The learned potential is poor for open 4f shells, so it melted Y in place of Ho, and only the DFT relaxation tells the two apart. There Ho is trivalent, with its 4f electrons held in the core, so their levels are left out of the gap.", "check_against_measurements": "This method missed its check: for six elements, differences between mean shifts were 0.32 V off, where 0.25 was allowed and predicting no change gives 0.44. That supports a large change's direction, and not its size. The other quantities are unchecked. No measured shift was compared for Ho. No measured shift was compared for W.", "limits": "There is no silicon channel, gate metal or fixed charge, and the layer was put at the interface by hand. The potentials have no explicit long-range electrostatics. PET-MAD's energies favour large dipoles more than r²SCAN's do, so it probably exaggerates differences between layers. The slab's free faces can set its gap. The melt's height is fixed by an assumed volume for each oxide, which the added thickness mostly repeats.", "note": "This is one small glass. Its step scatters from glass to glass by 0.6 to 1.2 V, depending on the layer, so only the mean of many is a prediction. A state's shares are as our DFT code divides it among the atoms, and another division would give other shares.", "caution": "Some of these results are doubtful; see the notes after them.", "zero_of_the_shifts": "The blank only adds HfO₂ to HfO₂, which should shift nothing, yet its vacuum step lies 0.26 ± 0.05 V from that of the stack with no layer, for an unknown cause. So the zero of these shifts is unsure by about that much, and those from the blank were mostly more negative than the measured ones. This layer's mean shift is negative from the blank and positive from the stack with no layer, so the calculation doesn't show which way it moves a threshold.", "threshold_shift_of_all_cells_V": {"mean": -0.226, "standard_error": 0.082, "cells": 126, "mean_from_the_stack_with_no_layer": 0.037}, "r2SCAN": {"vacuum_step_hafnia_less_silica_eV": -1.788, "slab_gap_eV": 3.056, "highest_filled_state_shares": {"O": 0.95, "Si": 0.0, "Hf": 0.03, "Ho": 0.01, "W": 0.0}, "lowest_empty_state_shares": {"O": 0.38, "Si": 0.0, "Hf": 0.01, "Ho": 0.02, "W": 0.59}, "threshold_shift_V": 0.498, "largest_force_left_eV_per_angstrom": 0.108, "dopants": {"Ho": {"effective_coordination_number": 5.67, "oxygen_bond_angstrom": 2.254, "share_of_its_oxygens_on_Si": 0.09, "share_of_its_oxygens_on_Hf": 0.68}, "W": {"effective_coordination_number": 4.26, "oxygen_bond_angstrom": 1.814, "share_of_its_oxygens_on_Si": 0.17, "share_of_its_oxygens_on_Hf": 0.44}}, "Si_O_Si_bridges": 45, "oxygens_on_one_Si": 6, "O_O_bonds": 0}, "structure_from_the_learned_potentials": {"cell_angstrom": [10.5, 10.5, 30.0], "elements": "O O O Si O Si Si Si Si O O O Si O O Si O O Si O Si O O Si O Si O Si O Si O O O O O Si O O Si O Si O O O O O O Si O O O O O O O Si O Si Si Si Si O Si O O O O O Si O O O O Hf O Hf Hf O O O O O O O O O Hf Hf O O O Hf O Hf O O O O Hf O Hf O O O Hf O Hf Hf O O O O Hf Hf Hf O Hf Hf O Hf O O O Hf Hf Hf O O O Hf O Hf O O O O O O O O Hf O O O O Ho O Ho O W O O O O O O O O O W O O W Ho O O O W O Ho", "tags": "10100111100101111100001100001000111111010101001000010001111010110101010022122122122221112121112222212211211121221221111211112212122111212111122211111111111111111111111111", "positions_angstrom": [[2.725, 5.164, 10.356], [8.64, 5.703, 7.584], [2.113, 9.787, 9.22], [5.654, 4.928, 6.774], [6.681, 10.021, 8.883], [5.359, 0.36, 8.71], [3.077, 10.049, 13.669], [2.866, 5.328, 11.988], [1.564, 4.78, 9.305], [6.353, 4.644, 8.22], [8.553, 8.902, 7.465], [2.65, 8.822, 12.677], [1.719, 0.686, 8.565], [8.089, 9.446, 12.562], [8.235, 1.46, 13.875], [9.189, 8.743, 11.612], [4.396, 9.674, 8.128], [10.271, 9.965, 11.403], [2.967, 1.622, 5.995], [2.766, 3.223, 5.684], [8.082, 9.222, 8.963], [2.188, 3.916, 8.053], [8.415, 8.248, 10.21], [10.022, 0.771, 10.41], [8.873, 7.211, 5.436], [7.969, 4.474, 8.43], [9.904, 9.843, 5.424], [2.728, 4.519, 6.638], [7.102, 9.912, 14.866], [0.227, 0.651, 5.965], [0.451, 7.987, 6.806], [4.494, 1.259, 5.502], [9.398, 2.134, 11.119], [9.0, 0.097, 9.357], [8.348, 4.347, 9.98], [3.287, 8.761, 8.876], [0.956, 1.35, 9.839], [4.127, 5.465, 17.956], [8.563, 2.838, 6.042], [7.605, 0.993, 16.755], [8.208, 5.837, 6.013], [4.839, 0.792, 10.213], [2.876, 1.287, 7.59], [6.255, 0.817, 12.525], [8.455, 3.114, 7.656], [5.592, 3.574, 5.908], [3.232, 3.962, 12.701], [9.53, 8.482, 6.252], [0.432, 0.506, 7.581], [6.58, 5.996, 5.966], [1.726, 0.815, 5.303], [3.96, 6.538, 12.282], [4.114, 5.325, 6.899], [0.811, 6.047, 8.592], [7.326, 1.817, 5.627], [10.386, 5.999, 12.86], [5.074, 9.146, 11.913], [4.954, 0.268, 11.757], [3.833, 8.075, 11.819], [1.43, 6.865, 7.34], [7.402, 0.104, 13.423], [1.761, 5.754, 6.189], [9.572, 3.751, 10.893], [0.429, 3.959, 10.062], [8.563, 4.352, 5.357], [4.293, 4.775, 15.2], [5.712, 1.647, 7.741], [3.664, 8.01, 10.225], [5.797, 2.002, 6.17], [1.441, 5.948, 12.485], [2.737, 7.598, 7.97], [9.898, 2.016, 5.661], [8.171, 3.084, 22.883], [9.645, 10.082, 24.268], [4.264, 9.652, 14.648], [9.647, 3.083, 24.268], [1.808, 8.332, 23.165], [6.859, 8.32, 21.03], [0.441, 4.831, 24.636], [2.921, 6.582, 22.88], [6.853, 4.814, 21.118], [5.642, 6.584, 22.686], [8.5, 1.334, 24.696], [3.248, 4.833, 24.694], [8.169, 6.586, 22.884], [1.744, 3.251, 15.55], [2.564, 1.372, 18.852], [1.658, 10.114, 16.513], [0.44, 8.333, 24.639], [9.566, 8.283, 20.368], [5.641, 10.083, 22.687], [5.412, 9.928, 20.623], [9.469, 2.938, 18.68], [0.288, 6.594, 20.581], [0.394, 3.082, 22.68], [5.689, 1.332, 24.643], [2.923, 3.083, 22.88], [8.5, 8.335, 24.697], [4.395, 3.082, 24.27], [1.471, 1.396, 20.809], [7.058, 1.334, 23.172], [3.247, 1.334, 24.693], [1.468, 3.348, 18.793], [3.88, 2.821, 19.485], [7.06, 4.834, 23.17], [7.171, 8.668, 17.108], [2.848, 4.739, 19.396], [0.134, 10.097, 20.54], [0.392, 10.082, 22.681], [4.352, 5.023, 20.668], [0.392, 6.583, 22.681], [8.501, 4.835, 24.696], [7.91, 8.324, 19.022], [7.056, 8.334, 23.173], [1.81, 4.831, 23.165], [7.39, 4.145, 13.812], [0.325, 3.14, 16.824], [2.741, 8.46, 19.258], [9.63, 5.018, 20.248], [4.392, 10.082, 24.271], [1.549, 8.416, 21.072], [0.958, 1.295, 17.42], [1.556, 4.758, 21.042], [5.747, 6.5, 20.621], [1.809, 1.333, 23.164], [9.645, 6.583, 24.268], [8.909, 7.992, 15.513], [5.689, 4.832, 24.64], [3.66, 0.778, 12.668], [4.392, 6.581, 24.27], [5.644, 3.082, 22.686], [5.603, 3.245, 20.529], [4.421, 8.014, 20.254], [6.854, 6.56, 18.985], [3.247, 8.333, 24.692], [3.677, 10.418, 19.831], [0.44, 1.334, 24.636], [6.756, 3.249, 18.958], [1.316, 9.901, 18.9], [6.391, 1.335, 20.946], [0.064, 3.07, 20.402], [2.92, 10.083, 22.881], [8.169, 10.084, 22.884], [5.688, 8.333, 24.645], [10.37, 5.145, 17.023], [8.299, 4.85, 18.34], [8.92, 3.172, 16.021], [5.096, 9.567, 16.528], [1.807, 6.582, 19.195], [5.151, 5.632, 16.452], [9.036, 9.936, 18.267], [5.774, 2.406, 15.2], [1.929, 0.195, 14.597], [9.656, 4.673, 12.231], [10.071, 10.251, 15.865], [9.435, 1.219, 20.62], [9.216, 7.058, 17.922], [10.276, 6.018, 14.497], [3.183, 8.739, 17.37], [7.495, 2.841, 14.891], [5.199, 7.313, 16.004], [3.402, 0.73, 17.125], [10.114, 6.87, 16.195], [7.877, 1.36, 18.992], [0.968, 7.979, 16.362], [6.501, 9.975, 19.032], [9.767, 7.395, 12.275], [8.394, 9.9, 16.378], [6.802, 4.923, 16.561], [3.498, 2.816, 14.426]]}, "structure_after_r2SCAN": {"cell_angstrom": [10.5, 10.5, 30.0], "elements": "O O O Si O Si Si Si Si O O O Si O O Si O O Si O Si O O Si O Si O Si O Si O O O O O Si O O Si O Si O O O O O O Si O O O O O O O Si O Si Si Si Si O Si O O O O O Si O O O O Hf O Hf Hf O O O O O O O O O Hf Hf O O O Hf O Hf O O O O Hf O Hf O O O Hf O Hf Hf O O O O Hf Hf Hf O Hf Hf O Hf O O O Hf Hf Hf O O O Hf O Hf O O O O O O O O Hf O O O O Ho O Ho O W O O O O O O O O O W O O W Ho O O O W O Ho", "tags": "10100111100101111100001100001000111111010101001000010001111010110101010022122122122221112121112222212211211121221221111211112212122111212111122211111111111111111111111111", "positions_angstrom": [[2.728, 5.219, 10.31], [8.64, 5.703, 7.584], [2.17, 9.796, 9.21], [5.654, 4.928, 6.774], [6.681, 10.021, 8.883], [5.351, 0.338, 8.654], [2.896, 10.068, 13.491], [2.863, 5.366, 11.933], [1.563, 4.782, 9.292], [6.353, 4.644, 8.22], [8.553, 8.902, 7.465], [2.591, 8.827, 12.476], [1.719, 0.686, 8.565], [8.087, 9.522, 12.422], [8.114, 1.499, 13.773], [9.213, 8.744, 11.558], [4.419, 9.666, 8.004], [10.322, 9.939, 11.366], [2.967, 1.622, 5.995], [2.766, 3.223, 5.684], [8.082, 9.222, 8.963], [2.188, 3.916, 8.053], [8.443, 8.221, 10.174], [10.036, 0.766, 10.408], [8.873, 7.211, 5.436], [7.969, 4.474, 8.43], [9.904, 9.843, 5.424], [2.728, 4.519, 6.638], [6.967, 9.888, 14.65], [0.227, 0.651, 5.965], [0.451, 7.987, 6.806], [4.494, 1.259, 5.502], [9.413, 2.128, 11.121], [8.992, 0.1, 9.37], [8.358, 4.343, 9.977], [3.336, 8.774, 8.815], [0.967, 1.346, 9.84], [3.906, 5.585, 17.883], [8.563, 2.838, 6.042], [7.372, 0.976, 16.57], [8.208, 5.837, 6.013], [4.747, 0.746, 10.128], [2.876, 1.287, 7.59], [6.192, 0.886, 12.373], [8.455, 3.114, 7.656], [5.592, 3.574, 5.908], [3.217, 3.973, 12.601], [9.53, 8.482, 6.252], [0.432, 0.506, 7.581], [6.58, 5.996, 5.966], [1.726, 0.815, 5.303], [3.962, 6.563, 12.236], [4.114, 5.325, 6.899], [0.811, 6.047, 8.592], [7.326, 1.817, 5.627], [10.383, 6.003, 12.821], [5.06, 9.185, 11.946], [4.87, 0.29, 11.682], [3.855, 8.09, 11.737], [1.43, 6.865, 7.34], [7.333, 0.147, 13.252], [1.761, 5.754, 6.189], [9.581, 3.743, 10.883], [0.446, 3.951, 10.066], [8.563, 4.352, 5.357], [3.93, 4.793, 15.164], [5.712, 1.647, 7.741], [3.836, 8.044, 10.137], [5.797, 2.002, 6.17], [1.439, 5.971, 12.453], [2.737, 7.598, 7.97], [9.898, 2.016, 5.661], [7.733, 3.074, 22.569], [9.207, 10.073, 23.954], [4.022, 9.738, 14.56], [9.208, 3.073, 23.954], [1.369, 8.323, 22.851], [6.443, 8.298, 20.718], [0.003, 4.821, 24.322], [2.482, 6.573, 22.566], [6.444, 4.81, 20.804], [5.204, 6.575, 22.372], [8.062, 1.324, 24.382], [2.81, 4.823, 24.38], [7.731, 6.576, 22.57], [1.484, 3.264, 15.35], [2.209, 1.38, 18.6], [1.431, 10.097, 16.27], [0.002, 8.324, 24.324], [9.127, 8.286, 20.25], [5.202, 10.073, 22.373], [5.011, 9.914, 20.318], [9.106, 2.882, 18.414], [-0.162, 6.588, 20.218], [-0.044, 3.072, 22.366], [5.251, 1.323, 24.329], [2.485, 3.073, 22.566], [8.062, 8.325, 24.383], [3.956, 3.072, 23.956], [1.074, 1.386, 20.499], [6.62, 1.324, 22.858], [2.809, 1.324, 24.379], [1.108, 3.339, 18.523], [3.521, 2.84, 19.169], [6.621, 4.824, 22.856], [6.948, 8.636, 16.903], [2.467, 4.744, 19.15], [-0.301, 10.083, 20.176], [-0.047, 10.072, 22.367], [3.929, 4.98, 20.472], [-0.046, 6.574, 22.367], [8.063, 4.826, 24.382], [7.565, 8.29, 18.839], [6.618, 8.325, 22.859], [1.372, 4.822, 22.851], [7.157, 4.144, 13.509], [0.033, 3.131, 16.581], [2.356, 8.435, 19.007], [9.213, 4.965, 20.005], [3.953, 10.073, 23.957], [1.121, 8.404, 20.749], [0.688, 1.295, 17.13], [1.146, 4.756, 20.739], [5.318, 6.459, 20.291], [1.37, 1.324, 22.85], [9.207, 6.574, 23.954], [8.672, 7.864, 15.425], [5.251, 4.823, 24.326], [3.551, 0.803, 12.548], [3.954, 6.572, 23.956], [5.206, 3.072, 22.372], [5.218, 3.229, 20.226], [4.025, 8.008, 19.999], [6.511, 6.536, 18.692], [2.809, 8.323, 24.378], [3.271, 10.419, 19.61], [0.002, 1.324, 24.322], [6.405, 3.238, 18.677], [0.967, 9.884, 18.581], [6.009, 1.318, 20.643], [-0.324, 3.052, 20.135], [2.481, 10.074, 22.567], [7.731, 10.074, 22.57], [5.25, 8.323, 24.331], [10.083, 5.112, 16.93], [7.964, 4.788, 18.086], [8.584, 3.293, 15.843], [4.812, 9.575, 16.445], [1.432, 6.564, 18.904], [4.869, 5.701, 16.322], [8.741, 9.939, 18.197], [5.532, 2.454, 14.992], [1.648, 0.141, 14.332], [9.662, 4.667, 12.222], [9.812, 10.185, 15.709], [9.034, 1.232, 20.393], [9.05, 7.048, 17.928], [10.247, 6.004, 14.453], [2.944, 8.738, 17.166], [7.241, 2.9, 14.656], [4.928, 7.37, 15.824], [3.138, 0.72, 16.913], [9.923, 6.842, 16.118], [7.507, 1.344, 18.78], [0.753, 7.977, 16.27], [6.072, 9.974, 18.699], [9.754, 7.405, 12.266], [8.128, 9.882, 16.193], [6.508, 4.964, 16.316], [3.294, 2.825, 14.308]]}, "notes_on_the_results": {"known_limit": "Where our DFT code holds a lanthanide's 4f shell in the core, it uses pslibrary's PAW files with an added f projector. That projector was set by agreement with VASP, so a repeat in VASP isn't wholly independent. "}, "run_times": ["melt and quench of 2 cells with the learned potential PET-MAD, 64 runs (170 atoms): 2,266 to 6,085 s each on 4 vCPUs (AMD EPYC, Intel Xeon).", "r²SCAN relaxation in our DFT code, 127 runs (170 atoms): 151 to 2,371 s each on 16 vCPUs (AMD EPYC, Intel Xeon).", "HSE06 single point in our DFT code, 4 runs (170 atoms): 523 to 592 s each on 16 vCPUs (AMD EPYC)."]}